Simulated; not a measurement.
{"formula": "Y10Ga3Sb3", "space_group": "P-62m", "property": "surface energy and work function", "of": {"face": "(1 0 -1 0)", "termination": "GaSb, with 2 Y at 0.47 Å beneath it as cut"}, "method": {"name": "r²SCAN on a slab", "program": "dft", "known_error": "In our r²SCAN tests on four faces of Fe and Ni, work functions were 0.25 to 1.0 eV too low, and Fe's mean surface energy matched measurement; other magnets' are untested."}, "notes": ["The slab was started in the crystal's magnetic order, and no other was tried at the face.", "The surface stress is rough: in our test on one face of a metal, it went from 0.8 to 1.9 N/m with the mesh and the thickness.", "The cut breaks 14.0 Y–Y (3.74 to 3.80 Å), 10.5 Y–Ga (3.12 to 3.21 Å) and 10.5 Y–Sb (3.18 Å) bonds per nm², for the two new faces together.", "The slab is bare and stoichiometric. A learned potential (PET-OMat) chose its cut and starting positions, from which r²SCAN relaxed it. A reconstruction may have been missed, and no other thickness was tried.", "The values leave out spin–orbit coupling."], "caution": "The crystal's structure or ground state is in some doubt; see the notes after the results.", "structure": {"cell": {"a": 8.756, "c": 6.529}, "sites": [["Y", "3f", 0.2408, 0, 0], ["Y", "3g", 0.7604, 0, 0.5], ["Y", "4h", "1/3", "2/3", 0.2399], ["Ga", "3f", 0.6069, 0, 0], ["Sb", "3g", 0.3967, 0, 0.5]], "relaxed_in": "r²SCAN", "starting_structure": "a calculated one from the Alexandria database", "slab": {"atoms": 32, "thickness_A": 15.2, "surface_cell": {"a": 6.53, "b": 8.76, "gamma": 90.0}}}, "values": {"surface_energy_J_per_m2": 1.08, "work_function_eV": 4.04, "tensile_surface_stress_averaged_over_directions_N_per_m": 1.0, "outer_atoms_move_out_from_slab_middle_A": {"Ga": -0.18, "Sb": 0.05}}, "ground_state": {"method": "r²SCAN", "program": "dft", "energy_above_hull_meV_per_atom": 2, "magnetic_order": "ferromagnetic", "kind_of_order_is_decided_in_this_method": false}, "notes_on_the_results": {"notes": ["The remaining notes are on the crystal's structure and ground state.", "The magnetic order is undecided, since the lowest states are too close to rank with confidence. DFT often gives a metal weak moments that the real one lacks, so this one's may not be real."]}, "run_times": {"this_property": ["The learned potential PET-OMat, first guess at the structure, which DFT may not use (16 atoms): 11 s on 4 vCPUs (AMD EPYC).", "The learned potential PET-OMat, screening and relaxations of candidate slabs, 3 runs (at most 96 atoms): from 50 s (1 face) to 4.7 min (12 faces) on 16 vCPUs (AMD EPYC), summing to 7.4 min.", "r²SCAN relaxation in a fixed cell, 4 runs (spin-polarised, cell with vacuum): from 2.2 min (32 atoms, 25 k-points, 7 steps) to 34 min (48 atoms, 20 k-points, 5 steps) on 16 vCPUs, summing to 63 min.", "r²SCAN relaxation in a fixed cell (96 atoms, 10 k-points, spin-polarised, cell with vacuum, 6 steps): 28 min on 32 vCPUs (Intel Xeon).", "r²SCAN single point, 8 runs (spin-polarised): from 1.8 min (16 atoms, 490 k-points) to 19 min (48 atoms, 35 k-points, cell with vacuum) on 16 vCPUs (Intel Xeon), summing to 75 min.", "r²SCAN single point (96 atoms, 21 k-points, spin-polarised, cell with vacuum): 35 min on 32 vCPUs (Intel Xeon).", "Together these used 72 vCPU-hours.", "These runs were for 5 cuts of its faces together."]}}